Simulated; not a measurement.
{"step": "CH3O* → CH3* + O*", "face": "CoSi(100)", "about": "Part of a network of reactions for the thermal atomic layer deposition of CoSi on itself. The slab was cut from the crystal at rev-vdW-DF2's lattice (a = 4.419 Å), and is 7.5 Å thick, with its lowest 50% of atoms held and Co and Si outermost. In rev-vdW-DF2 it had the lowest surface energy, by only 1 to 3%, of 29 endings of 6 low-index faces that aren't polar, each in its smallest cell, at chemical potentials midway between those of the film's equilibria with its two neighbouring solids. In rev-vdW-DF2's tests of this slab with Cl, CO and an adatom, a finer k-mesh than the energies' moved an energy of adsorption by up to 0.008 eV (0.5%), a wider cell (where the site was the same) by 0.005 eV (0.3%), and more held layers by 0.01 eV (0.7%), where the percentages are of those energies' mean size. The clean slab has no moment in rev-vdW-DF2, but r²SCAN+rVV10 has a magnetic state that is 20 meV an atom lower, which isn't used.", "method": "Plane-wave PAW DFT in our DFT code. rev-vdW-DF2 made the structures and vibrations, from starts that learned potentials proposed, and r²SCAN+rVV10, optB88-vdW and RPBE are single points on those structures. optB88-vdW is close kin to rev-vdW-DF2, so their agreement shows little, and RPBE has no dispersion, so it binds large fragments too weakly. A star marks what is adsorbed. Each fragment is alone in its cell on a clean face, where a film that grows is crowded and rough. Energies are electronic, with no zero-point energy unless they say so. The slab is Co48Si48, with its lowest 48 atoms held, in a cell of 1.17 nm² by 25 Å, with a dipole correction. Its k-mesh is 2×2 shifted for structures and 3×3 for energies, which are extrapolated from a Gaussian smearing of 0.2 eV. Each energy had a search for lower electronic states. rev-vdW-DF2's also tested for a magnet, and the other methods have spin only where it found one. Wavenumbers are with the slab held still, so by the reduced mass the stretch of a bond to one of its atoms is too low, by up to about half where that atom is much the lighter. Reactants and products are each at their lowest found, and apart, from runs that aren't among those timed here. Atoms count as bonded within 1.22 times the sum of their covalent radii plus 0.1 Å, and hollows of different stacking aren't told apart.", "search": "The learned potential PET-MAD began 18 scans and 40 guesses with the bonds half made, and refined the lowest, which it also tried at 24 other places. Another learned potential climbed from 32 copies of the lowest tops. DFT tried 2 of the lowest paths, and a lower one may exist. Moves between sites and conformers are taken to be faster than the step. One calculator jumped between all these structures, which is the likely cause of any warning on its trajectory's energy.", "known_errors": ["Against 15 barriers of small molecules on Ru, Rh, Ir and NiAl, derived from measurements (three are those of functionals that match molecular beams, one of them RPBE), the mean absolute error was 0.41 eV (46% of the mean size) in rev-vdW-DF2, 0.50 (55%) in r²SCAN+rVV10, 0.35 (39%) in optB88-vdW and 0.16 (18%) in RPBE. On average rev-vdW-DF2 put the 7 from the gas 0.56 eV (77%) too low, the 5 splittings on the surface 0.29 eV (31%) too low and the 3 recombinations 0.28 eV (22%) too high. In rev-vdW-DF2, 29 differences between them of over 0.2 eV (0.87 on average) were 58% off, and 86% had the right sign. So rev-vdW-DF2 missed our pass mark (0.2 eV and 25%, with differences under 50% off and 85% right in sign). RPBE met it. Trends between faces are barely tested. No measured case had a halogen, a precursor or a large ligand, or was on Mo or a silicide.", "A random 162 steps were searched again on PET-MAD alone, about three times as hard and from another seed. In rev-vdW-DF2 its top was over 0.1 eV lower (about 14% of a typical barrier) in 24, and that much higher in 11. Only 10 of the lower ones were converged saddles that lead to the products, and those were at most 0.5 eV lower.", "As a test of the program alone, VASP made r²SCAN+rVV10 single points on the same structures for 1099 steps of smaller fragments without spin. Its barriers differed from our DFT code's by a mean 0.004 eV (0.6% of their mean size), and by at most 0.03."], "outcome": "The top is a saddle that was converged on DFT's forces, with a negative curvature along its mode. DFT relaxations from its two sides gave the structures before and after it. Those could stop at 0.05 eV/Å, so either may be a shelf and no true minimum.", "top_above_the_reactants_eV": {"rev-vdW-DF2": 1.47, "r²SCAN+rVV10": 1.58, "optB88-vdW": 1.47, "RPBE": 1.57, "range": "0.11 eV, 7% of their mean size (0.11 eV without RPBE)"}, "reaction_energy_eV": {"rev-vdW-DF2": -0.41, "r²SCAN+rVV10": -0.5, "optB88-vdW": -0.43, "RPBE": -0.24, "range": "0.26 eV, 66% of their mean size (0.09 eV without RPBE)", "signs": "agree"}, "rates": {"about": "By transition-state theory, at kT/h over the highest in free energy of the top and the two sides, with no tunnelling, diffusion or count of equivalent paths. Where two fragments meet, a constant is per site, and is to be multiplied by both coverages. The adsorbate's atoms vibrate harmonically on a rigid slab, with imaginary modes and those under 50 cm⁻¹ raised to that, which understates the entropy of what is loosely bound.", "°C": [200, 300, 400], "forward": {"rev-vdW-DF2_zero_point_change_to_the_top_eV": -0.11, "rev-vdW-DF2_prefactor_over_the_top_at_300_°C_per_s": "6.0e+12", "log10_rate_constant_per_s": {"rev-vdW-DF2": [-1.8, 0.8, 2.7], "r²SCAN+rVV10": [-3.0, -0.2, 1.8], "optB88-vdW": [-1.8, 0.8, 2.7], "RPBE": [-2.9, -0.1, 1.9], "range": [1.2, 1.0, 0.9], "range_without_RPBE": [1.2, 1.0, 0.9]}}, "backward": {"rev-vdW-DF2_zero_point_change_to_the_top_eV": -0.02, "rev-vdW-DF2_prefactor_over_the_top_at_300_°C_per_s": "2.0e+13", "log10_rate_constant_per_s": {"rev-vdW-DF2": [-6.5, -3.0, -0.5], "r²SCAN+rVV10": [-8.7, -4.8, -2.1], "optB88-vdW": [-6.8, -3.2, -0.7], "RPBE": [-5.9, -2.5, -0.1], "range": [2.8, 2.3, 2.0], "range_without_RPBE": [2.2, 1.8, 1.6]}}}, "in_rev-vdW-DF2": {"apart": {"CH3O*": "O to 1 Co and 1 Si", "CH3*": "C to 1 Co and 1 Si; H to 1 Co", "O*": "O to 1 Co and 2 Si"}, "along_the_path": {"before": {"eV_against_the_top_on_the_structures_mesh": -1.4, "parting_C1–O5_Å": 1.45, "bonded": "O to 1 Co and 1 Si"}, "top": {"eV_against_the_top_on_the_structures_mesh": 0.0, "parting_C1–O5_Å": 1.89, "bonded": "C to 1 Co; O to 1 Co and 1 Si"}, "after": {"eV_against_the_top_on_the_structures_mesh": -1.25, "parting_C1–O5_Å": 2.6, "bonded": "C to 1 Co; O to 1 Co and 1 Si"}}, "at_the_top": {"bonds_to_the_slab_Å": {"C1–Co(s)": [2.19], "O5–Si(s)": [1.71], "O5–Co(s)": [1.96]}, "own_bonds_Å": {"C1–H2": 1.11, "C1–H3": 1.09, "C1–H4": 1.09}, "bader_charge_e": -0.97, "bader_charges_e": {"C1": 0.01, "H2": 0.05, "H3": 0.07, "H4": 0.06, "O5": -1.17}, "work_function_eV": {"clean": 4.79, "with_it": 4.55}, "d_band_centre_of_the_bonded_atoms_when_clean_eV": -1.05, "largest_move_of_a_slab_atom_Å": 0.21, "wavenumbers_cm-1": "625i 102 170 242 250 330 487 696 841 1121 1335 1379 2840 3069 3153", "structure_Å": "C1 0.00 0.00 2.24; H2 -0.06 1.04 1.84; H3 -0.75 -0.21 3.00; H4 1.02 -0.29 2.48; O5 -0.41 -1.61 1.32; Co(s) -0.58 -0.06 0.12; Si(s) 0.52 -2.32 0.07"}}, "doubts": ["Some of these results are doubtful; see the notes after them."], "notes_on_the_results": {"doubts": ["CH3O* has a moment, but r²SCAN+rVV10 would make the whole slab a magnet. So that method ran without spin, and its energy includes rev-vdW-DF2's change with spin, of -0.00 eV."]}, "run_times": ["a search for a fragment's poses with the learned potential PET-MAD (101 atoms): 339 s on 16 vCPUs (AMD EPYC).", "a search for a step's saddles with the learned potential PET-MAD (101 atoms): 2,700 s on 16 vCPUs (AMD EPYC).", "rev-vdW-DF2 search for a saddle and its ends in our DFT code, with the learned potential PET-MAD choosing the steps (101 atoms): 686 s on 16 vCPUs (AMD EPYC).", "rev-vdW-DF2 relaxation of a slab in our DFT code (96 atoms): 26 s on 16 vCPUs (AMD EPYC).", "rev-vdW-DF2 single point on a slab in our DFT code, with a search for lower electronic states, 3 runs (96 to 101 atoms): 18 to 659 s each on 16 vCPUs (AMD EPYC).", "r²SCAN+rVV10 single point on a slab in our DFT code, with a search for lower electronic states, 2 runs (96 to 101 atoms): 173 to 210 s each on 16 vCPUs (AMD EPYC).", "optB88-vdW single point on a slab in our DFT code, with a search for lower electronic states, 2 runs (96 to 101 atoms): 42 to 91 s each on 16 vCPUs (AMD EPYC).", "RPBE single point on a slab in our DFT code, with a search for lower electronic states, 2 runs (96 to 101 atoms): 36 to 61 s each on 16 vCPUs (AMD EPYC).", "searches for saddles and their ends with a learned potential, and not DFT (101 atoms): 24 s on one shared H100.", "rev-vdW-DF2 force constants of an adsorbate by finite differences in our DFT code (101 atoms): 757 s on 16 vCPUs (AMD EPYC)."]}